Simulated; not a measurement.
{"formula": "Sn7GeO16", "space_group": "Immm", "property": "point defect", "of": {"defect": "Cl on O's site", "site": ["O", "8l", 0, 0.1872, 0.3849]}, "method": {"name": "r²SCAN supercell at one k-point, searched from several starting structures in PBEsol, relaxed in VASP, given its energies by single points in our DFT code, corrected for its size, and set against HSE06's band edges", "program": "VASP 6.6.1 for the supercells' structures, with our DFT code for their energies, our DFT code for the band edges and the permittivity, and pydefect 0.10.1 for the correction", "known_error": "Twenty donors' levels were 0.15 eV from measured ones on average, but the seven deeper than 0.1 eV were 0.4 off and the worst 1.4; formation energies were 0.5 eV off for Schottky and Frenkel pairs, nearly all in halides, and a like calculation of neutral oxygen vacancies was 0.8 eV off. All those tests but the oxygen vacancies' had VASP's energies for the supercells, and not our DFT code's. The cells weren't relaxed again in our DFT code, which would usually change the energies only slightly."}, "notes": ["Charges from +1 to −1 were calculated, in a supercell of 120 atoms whose images lie 12.3 Å apart. There, at one mean-value k-point, away from Γ, VASP relaxed ten defect structures with PBEsol, and then, with r²SCAN, the best at each charge that the defect held. A relaxation stops, often at its first step in the second functional, once it is predicted to gain under 4 meV more in the first or 8 meV in the second, and that gain is counted. One that runs out of steps may have up to 50 meV left. The size correction (after Kumagai and Oba) uses a static permittivity of 9.9 to 13.1 by axis. Of three sites it is on the one that is lowest at a charge of +1, by 0.45 and 0.65 eV in PBEsol. Its other charges were started only there, and on another site its levels may differ. Of the five sites that O has, only three were calculated.", "The remaining notes are on the crystal's structure and ground state.", "The gap of an oxide of Zn, Cd, In or tetravalent Sn in r²SCAN is often half the real one."], "caution": "Some of these results are doubtful; see the notes after them.", "structure": {"cell": {"a": 6.671, "b": 6.682, "c": 12.634}, "sites": [["Sn", "2a", 0, 0, 0], ["Sn", "4i", 0, 0, 0.2544], ["Sn", "4j", 0.5, 0, 0.1233], ["Sn", "4j", 0.5, 0, 0.3765], ["Ge", "2c", 0.5, 0.5, 0], ["O", "4e", 0.3035, 0, 0], ["O", "4f", 0.2051, 0.5, 0], ["O", "8l", 0, 0.1872, 0.3849], ["O", "8l", 0, 0.1944, 0.1268], ["O", "8m", 0.3064, 0, 0.2491]], "relaxed_in": "r²SCAN", "starting_structure": "an ordered model of a disordered alloy, made by putting other elements into a structure from the Materials Project or the Crystallography Open Database and relaxing it with the learned potential PET-OMat"}, "values": {"host_band_gap_eV": 2.84, "stable_charges": [1, 0], "further_charges_may_be_stable": true, "transition_levels": [{"charges": "+1/0", "above_valence_band_eV": 2.81, "below_conduction_band_eV": 0.02, "kind": "shallow donor"}], "formation_energy_with_fermi_level_at_valence_band_top_eV": {"+1": -0.38, "0": 2.43}, "formation_energy_with_fermi_level_in_mid_gap_eV": 1.04, "growth_for_these_energies": {"favours_the_defect": "most", "chemical_potentials_from_elements_at_0_K_eV": {"Cl": -1.2, "O": -2.29}, "in_equilibrium_with": ["the phases into which the crystal would decompose, in its place", "solid GeO₂ from the Materials Project", "solid SnCl₂ from the Materials Project"]}}, "ground_state": {"method": "r²SCAN", "program": "our DFT code", "energy_above_hull_meV_per_atom": 20, "magnetic_order": "none"}, "notes_on_the_results": {"notes": ["Aligned by the mean electrostatic potential, HSE06's valence-band top lies 0.90 eV below r²SCAN's, and its conduction-band bottom 0.17 eV above r²SCAN's, whose gap is 1.76 eV with the supercell's settings. These values leave out spin–orbit coupling, which hardly changes the ground state's gap. Unless it is said below, a deep level stays put while those edges move, so its depth changes by that edge's shift.", "The formation energies and levels are from single points in our DFT code with r²SCAN, at the same k-point, on the structures that VASP relaxed: the perfect cell's and the defect's at a charge of +1. The elements' energies are our DFT code's too, as the chemical potentials are. The structures, the spins, the orbitals that decide which states count and the band masses are VASP's. So are r²SCAN's own gap and band edges above.", "The level (+1/0) is shallow: no deeper state of its electron was found by a search that began in PBEsol, and a hydrogen-like model with a calculated band mass of 0.23 free-electron masses binds it by roughly 0.022 eV.", "At a charge of +1, it has 1 Ge at 2.30 Å, 2 Sn at 2.37 Å and 1 O at 2.67 Å, where O had 1 Ge at 1.92 Å, 2 Sn at 2.08 Å and 1 O at 2.50 Å.", "These energies put the crystal 20 meV per atom above its competing phases of other formulas, which is within the functional's error, so it is taken as level with them, which narrows the chemical potentials' range or fixes them.", "At a charge of −1 the extra electrons spread widely from each of the search's usual starting structures that settled in PBEsol, whose conduction band lies too low. So four distorted starting structures were relaxed again at a k-point where that band lies 1.04 eV higher. None gave a settled structure with those electrons localised in the gap. A DX centre isn't ruled out.", "Cl₂ and O₂ are taken as no richer than at 1000 K and 1 bar, and all else is at 0 K. With the Fermi level less than 0.38 eV above the valence-band top its energy is below zero, so it would form until it had pushed the Fermi level back.", "Only the nearest neighbours are listed, so longer bonds may be left out. HSE06 often makes so wide a gap too narrow, by a few tenths of an eV or, in the widest, by over 2 eV, so levels may lie further from one edge or both than is given, and one just inside the true gap may be missed. The edges' error also passes into the formation energies of charged states, and of those with a shallow or localised carrier."]}, "run_times": {"this_property": ["Our DFT code, r²SCAN single point, 3 runs: from 11 s (24 atoms, 32 k-points) to 2.4 min (120 atoms, 1 k-point, charged cell) on 4 vCPUs, summing to 3.0 min.", "Our DFT code, HSE06 single point (24 atoms, 32 k-points): 51 s on 16 vCPUs (AMD EPYC).", "Our DFT code, r²SCAN single point with band energies (24 atoms, 75 k-points, bands at 4 k-points): 14 s on 4 vCPUs (AMD EPYC).", "Our DFT code, r²SCAN DFPT Γ-point phonons, permittivity and Born charges with their ground state (24 atoms, 72 k-points, further k-points of its own for the field's response): 2.2 min on 16 vCPUs (AMD EPYC).", "pydefect, finite-size charge corrections, 9 runs: 2 to 4 s each on 4 vCPUs (AMD EPYC), summing to 27 s.", "Its runs, timed or not, include those on the perfect crystal, and any on an element, but not those behind its hull of competing phases."]}}